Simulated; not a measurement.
{"formula": "CrSb2Se4", "space_group": "C2/m", "property": "Mössbauer parameters", "of": {"nucleus": "121Sb"}, "method": {"name": "r²SCAN+rVV10", "program": "dft", "known_error": "In our tests its isomer shifts missed 16 measured ones by 0.5 mm/s on average, and its quadrupole couplings missed 83 measured ones of various elements, three of them Sb's, by 10% in the median."}, "notes": ["The parameters are for atoms at rest. Velocities are for the γ ray of 37.13 keV. The coupling is eQVzz, for the ground level's tabulated quadrupole moment Q of −543 mb (Stone, IAEA, INDC(NDS)-0833, 2021). A site's number counts its element's sites in the structure's order.", "The hyperfine field rests on the calculated magnetic order, leaves out its orbital and dipolar parts, and isn't given as a value. At Sb in Pd₂MnSb it was 15% too large (Phys. Rev. C 13, OSTI 7362589).", "The isomer shift is against InSb, from the density at the nucleus by a straight line that is fitted to the measured shifts of 16 sites. In our tests that line put InSb itself at +0.47 mm/s, and not at zero. How well it ranks similar crystals hasn't been tested.", "Spin–orbit coupling is left out, which can move the gradients at and beside Sb. In our tests it moved some heavy elements' by next to nothing, and Bi's in Bi₂Se₃ by over half.", "The gradients are those of the magnetic state, whose order, uneven filling of the orbitals or slight distortion can give a site a gradient or an asymmetry that the structure's symmetry forbids.", "The remaining notes are on the crystal's structure and ground state.", "Without a U, r²SCAN+rVV10 can turn an insulating sulfide or selenide with moments into a metal, as r²SCAN did GaV₄S₈ in our tests, though most such metals had no gap in HSE06 either.", "r²SCAN+rVV10 can give a metal moments that are too large, or that the real one lacks, and can choose the wrong order."], "values": {"sites": {"Sb1": {"isomer_shift_mm_per_s": -6.54, "quadrupole_coupling_mm_per_s": 3.48, "Vzz_1e21_V_per_m2": -7.94, "asymmetry": 0.12, "Vzz_axis": "at 40° to its shortest bond (to Se)", "contact_hyperfine_field_T": null}, "Sb2": {"isomer_shift_mm_per_s": -5.79, "quadrupole_coupling_mm_per_s": 6.42, "Vzz_1e21_V_per_m2": -14.6, "asymmetry": 0.01, "Vzz_axis": "at 24° to its shortest bond (to Se)", "contact_hyperfine_field_T": null}}, "mean_isomer_shift_mm_per_s": -6.16}, "structure": {"cell": {"a": 12.977, "b": 3.991, "c": 15.242, "beta": 115.29}, "sites": [["Cr", "2a", 0, 0, 0], ["Cr", "2c", 0, 0, 0.5], ["Sb", "4i", 0.2283, 0, 0.3756], ["Sb", "4i", 0.3541, 0, 0.1335], ["Se", "4i", 0.0132, 0, 0.171], ["Se", "4i", 0.1608, 0, 0.673], ["Se", "4i", 0.345, 0, 0.9576], ["Se", "4i", 0.3993, 0, 0.5518]], "relaxed_in": "r²SCAN+rVV10", "starting_structure": "a guess, made by putting other elements into another crystal's structure, and relaxing or resizing it with learned potentials"}, "ground_state": {"method": "r²SCAN+rVV10", "program": "dft", "energy_above_hull_meV_per_atom": 83, "magnetic_order": "ferromagnetic"}, "notes_on_the_results": {"notes": ["At Sb1 the calculation gives a contact hyperfine field of −25.9 T, counted as positive along the crystal's net spin moment.", "At Sb2 the calculation gives a contact hyperfine field of −21.8 T, counted as positive along the crystal's net spin moment.", "By Löwdin's projections, Sb1's valence shell holds 1.90 s and 2.49 p electrons, of which the p orbital along the axis of Vzz holds 0.87 electrons, and the two across it 0.81 each on average; Sb2's valence shell holds 1.89 s and 2.52 p electrons, of which the p orbital along the axis of Vzz holds 0.91 electrons, and the two across it 0.80 each on average. These counts move charge from anions to cations, so they compare only between sites with like neighbours, and to about 0.03 electron. In our tests an imbalance of under 0.2 electron followed the gradient poorly. In a few test crystals an s electron was worth about −19 mm/s of shift, and a p electron +1."]}, "run_times": {"this_property": ["r²SCAN+rVV10 single point with electric field gradients, 2 runs (14 atoms, spin-polarised): 84 s (320 k-points) and 3.1 min (735 k-points) on 16 vCPUs (AMD EPYC).", "r²SCAN+rVV10 single point (14 atoms, 320 k-points, spin-polarised): 89 s on 16 vCPUs (AMD EPYC).", "Together these used 96 vCPU-minutes."]}}